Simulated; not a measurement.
{"formula": "Ba2La2CoW2O12", "space_group": "R-3m", "property": "band gap", "method": {"name": "HSE06, without phonons or spin–orbit coupling, but for the values that name the coupling", "program": "dft", "known_error": "In our tests on 44 magnetic insulators of 3d metals, HSE06 missed the measured gap, mostly an edge of absorption, by 0.7 eV on average, and was usually too wide."}, "notes": ["The least direct gap is taken within one spin.", "Excitations within a partly filled d shell can absorb light far below this gap.", "That is with the moments along c, and is only an estimate, since a magnet's band edges may be other states in the two methods.", "Coordinates of k are in the reciprocal axes of the conventional cell.", "The remaining notes are on the crystal's structure and ground state.", "r²SCAN+U can choose the wrong magnetic order, or give one to a crystal that really has none."], "caution": "The crystal's structure or ground state is in some doubt; see the notes after the results.", "structure": {"cell": {"a": 5.669, "c": 27.461}, "sites": [["Ba", "6c", 0, 0, 0.1334], ["La", "6c", 0, 0, 0.294], ["Co", "3a", 0, 0, 0], ["W", "6c", 0, 0, 0.4191], ["O", "18h", 0.1543, 0.8457, 0.6281], ["O", "18h", 0.1677, 0.8323, 0.2157]], "relaxed_in": "r²SCAN+U (U = 2.3 eV on Co and 3 eV on W)", "starting_structure": "a calculated one from the Open Quantum Materials Database"}, "values": {"band_gap_eV": 3.12, "gap_type": "indirect", "valence_top_at": "zone-boundary point k = (0.5, 0, 0.5)", "conduction_bottom_at": "zone-boundary point k = (0, 0, 1.5)", "least_direct_gap_eV": 3.27, "least_direct_gap_at": "zone-boundary point k = (0.5, 0, 0.5)", "band_gap_with_spin_orbit_eV": 3.09, "sizes_of_the_largest_moments_within_atomic_spheres_μB": {"Co": 2.61}}, "ground_state": {"method": "r²SCAN+U", "program": "dft", "energy_above_hull_meV_per_atom": 25, "band_gap_eV": 2.47, "band_gap_with_spin_orbit_eV": 2.44, "magnetic_order": "ferromagnetic", "kind_of_order_is_decided_in_this_method": false}, "notes_on_the_results": {"notes": ["Both edges belong to the minority spin.", "The gap with spin–orbit coupling is HSE06's, less the 0.03 eV that the coupling takes from the gap in r²SCAN+U on this structure.", "The remaining notes are on the crystal's structure and ground state.", "The magnetic order is undecided, since the lowest states are too close to rank with confidence."]}, "run_times": {"this_property": ["HSE06 single point with band energies (19 atoms, 32 k-points, bands at 1 k-point, spin-polarised): 38 s on 16 vCPUs (AMD EPYC)."]}}